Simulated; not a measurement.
{"formula": "Ba3Au2Zn", "space_group": "P4/mmm", "property": "electric field gradients and quadrupole couplings", "method": {"name": "r²SCAN", "program": "dft", "known_error": "These runs use's own PAW data, which differ from the ground state's."}, "notes": ["The gradients are for atoms at rest. Vzz is the tensor's principal value of largest size. A coupling is the size of eQVzz/h, for the isotope's tabulated quadrupole moment Q (Stone, IAEA, INDC(NDS)-0833, 2021). A site's number counts its element's sites in the structure's order.", "Spin–orbit coupling is left out, which can move the gradients at and beside Au. In our tests it moved some heavy elements' by next to nothing, and Bi's in Bi₂Se₃ by over half."], "caution": "Some of these results are doubtful; see the notes after them.", "values": {"sites": {"Ba1": {"Vzz_1e21_V_per_m2": 1.62, "asymmetry": 0.0, "isotope": "137Ba", "quadrupole_coupling_size_MHz": 9.25, "highest_NQR_line_MHz": 4.62}, "Ba2": {"Vzz_1e21_V_per_m2": -1.05, "asymmetry": 0.0, "isotope": "137Ba", "quadrupole_coupling_size_MHz": 6.01, "highest_NQR_line_MHz": 3.0}, "Au": {"Vzz_1e21_V_per_m2": -4.05, "asymmetry": 0.0, "Vzz_axis": "along c", "isotope": "197Au", "quadrupole_coupling_size_MHz": 53.6, "highest_NQR_line_MHz": 26.8}, "Zn": {"Vzz_1e21_V_per_m2": 1.29, "asymmetry": 0.0, "isotope": "67Zn", "quadrupole_coupling_size_MHz": 3.81, "highest_NQR_line_MHz": 1.14}}}, "structure": {"cell": {"a": 4.01, "c": 12.12}, "sites": [["Ba", "1a", 0, 0, 0], ["Ba", "2g", 0, 0, 0.3276], ["Au", "2h", 0.5, 0.5, 0.1655], ["Zn", "1d", 0.5, 0.5, 0.5]], "relaxed_in": "r²SCAN", "starting_structure": "a guess, made by putting other elements into a structure that a learned potential had relaxed, and scaling its cell"}, "ground_state": {"method": "r²SCAN", "program": "dft", "energy_above_hull_meV_per_atom": 42, "magnetic_order": "none"}, "notes_on_the_results": {"notes": ["By Löwdin's projections in the DFT code, Au's d orbitals hold 9.73 electrons, and dxy + dx²−y² − (dxz + dyz)/2 − dz² is 0.00, with z along the axis of Vzz. These counts move charge from anions to cations, so they compare only between sites with like neighbours, and to about 0.03 electron. A positive imbalance makes Vzz more positive, but uneven p orbitals, which aren't counted, often outweigh it.", "The gradient at Au is less sure than the known error says. Those of linear gold(I) were 11 to 38% too small, and those of square-planar gold(III) up to 1.9 mm/s off, most of all where the measured one is near zero.", "At Ba1, Ba2 and Zn, a coarser mesh of k-points may change the gradient by up to a quarter, or by 0.04 × 10²¹ V/m² where it is small.", "The remaining notes are on the crystal's structure and ground state.", "Another structure of this formula, one from Alexandria in space group Pnma, lies 26 meV per atom below the crystal."]}, "run_times": {"this_property": ["r²SCAN single point with electric field gradients (6 atoms, 2,000 k-points): 54 s on 4 vCPUs (Intel Xeon).", "r²SCAN single point with electric field gradients on a coarser k-mesh as a check (6 atoms, 968 k-points): 25 s on 4 vCPUs (Intel Xeon).", "r²SCAN single point (6 atoms, 432 k-points): 30 s on 4 vCPUs (Intel Xeon).", "Together these used 7.3 vCPU-minutes."]}}